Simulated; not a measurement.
{"formula": "TiPd2Zn", "space_group": "Pmmn", "property": "relaxed structure and formation energy", "method": {"name": "r²SCAN", "program": "dft", "known_error": "On alloys and other crystals with few anions or none in our tests, it missed measured formation enthalpies by 0.05 eV per atom and volumes by 1.5% on average. Its competing phases and elements may have used any of our builds. Put on one zero, their energies agreed within 0.13 meV per atom in nine of ten, but about one magnetic run in fifty ended in another state."}, "notes": ["A learned potential took the relaxation's first steps, and DFT finished it. No distortion of lower symmetry was looked for, except any that an order of spins or orbitals brings, so the crystal may be unstable against one.", "The hull is built from a list of measured and predicted phases of these elements, in the same method. Most of those were relaxed by a learned potential and then loosely by DFT, which in a few left the potential's cell as it was.", "In our tests the cohesive energies of 22 transition metals missed by 0.4 eV per atom on average, and a compound carries its elements' errors in proportion.", "The states at the Fermi level are averaged over about 0.1 eV.", "The formation energy is relative to ω-Ti (lower in r²SCAN than its usual form), fcc Pd (ferromagnetic in r²SCAN, unlike the real metal; the moments lower that metal by about 10 meV per Pd atom) and hcp Zn."], "structure": {"origin_choice": 2, "cell": {"a": 4.535, "b": 5.577, "c": 4.612}, "sites": [["Ti", "2a", 0.25, 0.25, 0.1752], ["Pd", "4e", 0.25, 0.5005, 0.6892], ["Zn", "2b", 0.25, 0.75, 0.1943]], "relaxed_in": "r²SCAN", "before_relaxation": {"source": "a calculated one from the Alexandria database", "space_group": "Pmmn", "origin_choice": 2, "cell": {"a": 4.582, "b": 5.598, "c": 4.664}, "sites": [["Ti", "2a", 0.25, 0.25, 0.1734], ["Pd", "4e", 0.25, 0.5007, 0.688], ["Zn", "2b", 0.25, 0.75, 0.1914]]}}, "values": {"formation_energy_eV_per_atom": -0.624, "energy_above_hull_meV_per_atom": 9, "cohesive_energy_eV_per_atom": 4.21, "band_gap_eV": 0.0, "states_at_fermi_level_per_eV_per_atom": 0.55, "unenhanced_sommerfeld_coefficient_mJ_per_K2_per_mol_of_atoms": 1.29, "density_g_per_cm3": 9.28, "volume_Å3_per_atom": 14.58, "magnetic_order": "none", "dimensions_of_bonding": 3, "is_polar": false, "nearest_neighbours_Å": {"Ti–Pd": 2.64, "Pd–Zn": 2.67}, "neighbours": {"Ti": "8 Pd (2 at 2.64, 4 at 2.73 and 2 at 2.75 Å) and 4 Zn (2 at 2.79 and 2 at 2.84 Å) [anticuboctahedron]", "Pd": "4 Ti (1 at 2.64, 2 at 2.73 and 1 at 2.75 Å), 4 Zn (1 at 2.67, 1 at 2.71 and 2 at 2.72 Å) and 4 Pd (1 at 2.78, 1 at 2.79 and 2 at 2.86 Å) [anticuboctahedron]", "Zn": "8 Pd (2 at 2.67, 2 at 2.71 and 4 at 2.72 Å) and 4 Ti (2 at 2.79 and 2 at 2.84 Å) [anticuboctahedron]"}, "shortest_distances_of_other_pairs_Å": {"Ti–Ti": 3.94}, "lowest_mixture_of_other_formulas": [{"formula": "Ti2Pd3Zn", "space_group": "P4mm", "share_of_atoms": 0.75, "formation_energy_eV_per_atom": -0.617, "structure_is_by_analogy": true}, {"formula": "PdZn", "space_group": "P4/mmm", "share_of_atoms": 0.25, "formation_energy_eV_per_atom": -0.596, "structure_is_from": "the Materials Project"}], "energy_above_that_mixture_meV_per_atom": -13}, "notes_on_the_results": {"notes": ["The crystal lies 9 meV per atom above another structure of this formula, one from Alexandria in space group I4/mmm. That structure has a formation energy of −0.634 eV per atom and 14.5 Å³ per atom, and is listed with 4 atoms in its primitive cell. On its own mesh of k-points, that structure's gap is zero in r²SCAN.", "No lower state came from starting with parallel or opposed spins."]}, "run_times": {"relaxation_and_ground_state": ["The learned potential PET-MAD, first guess at the structure, which DFT may not use (8 atoms): 14 s on 4 vCPUs (AMD EPYC).", "r²SCAN single point, 9 runs: from 10 s (8 atoms, 256 k-points, light settings) to 42 s (16 atoms, 128 k-points, spin-polarised, light settings) on 4 vCPUs (AMD EPYC), summing to 3.2 min.", "r²SCAN single point, 2 runs (16 atoms, 128 k-points, spin-polarised, light settings): 13 to 14 s each on 16 vCPUs (AMD EPYC).", "r²SCAN relaxation, 2 runs (8 atoms): 15 s (784 k-points, 5 steps) and 16 s (336 k-points, 7 steps) on 16 vCPUs (AMD EPYC).", "r²SCAN single point with band energies (8 atoms, 360 k-points, bands at 320 k-points): 11 s on 16 vCPUs (AMD EPYC).", "Together these used 32 vCPU-minutes."]}}